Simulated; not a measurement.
{"subject": "A step of wet etching: the Si–C bond of Si(OH)₃–CH=CH₂, attacked in water by OH⁻, with 3 further water molecules", "context": "The cluster is a free molecule that stands for one site of a low-k film, as made or after a plasma, with no lattice to hold it. The etchant is met in TMAH, KOH and ammonia baths. Clusters and etchants are crossed systematically, so this needn't be a workable etch, and one step's rate isn't a film's etch rate.", "cluster_smiles": "C=[CH:2][Si:1](O)(O)O", "etchant_smiles": "[OH-:3]", "numbered_atoms": "1 is the centre, 2 leaves it, and 3 or an atom like it attacks. Protons on N, O, S and halogens are free to move, so the names are of the starting forms.", "total_charge": -1, "method": {"search": "A learned potential (OrbMol-v2), with a correction for the solvent that we fitted to DFT, searched at random for the complexes, intermediates and saddles, with protons passing directly or by way of the other molecules. It kept only paths on which the named etchant breaks the named bond, though a water may bind the centre too, and which leave the cluster's other bonds whole. So an attack by another of the molecules, on another bond or on a capping group may be faster. Most of that search ran on a quicker network that we taught to copy the potential, which then refined the lowest. All structures are closed shells, so no path by way of radicals, or of the solid's own electrons and holes, was searched.", "structures_and_vibrations": "B3LYP-D4 in PySCF, in a C-PCM continuum of water with SMD's radii (but at least 2 Å for metals), then converged the lowest candidates, followed each saddle downhill to both its ends by relaxations in short steps, and gave the vibrations, by differences of its forces. Its basis is def2-SVP on H to F, and def2-TZVP on heavier atoms without the main groups' f functions, with diffuse functions on N, chalcogens and halogens. Every structure, vibration and energy here is from DFT or beyond. ", "energies": "Final energies are single points by PySCF, in the def2-TZVPD basis with density fitting, in SMD's continuum of water at 25 °C, with SMD18's radii for Br and I and at least 2 Å for each metal. Elements past Kr have def2's scalar-relativistic core potentials, and there is no other relativity, no spin–orbit coupling and no counterpoise correction. The second continuum is C-PCM, with 1.2 times the van der Waals radii (1.32 Å for H, and at least 2.4 Å for metals) and no surface tensions. The values in a vacuum are on the same structures. There most ions with two or more negative charges don't bind their last electrons, which only the basis holds in. CCSD(T) is a composite estimate of its basis limit in a vacuum, with ωB97M-V's solvation energy added: Hartree–Fock in quadruple zeta, MP2's correlation extrapolated from triple and quadruple zeta (both by PySCF), and Psi4's DLPNO-CCSD(T) less its local MP2 in triple zeta, with its normal cut-offs, but for a tight one on pairs and looser ones on triples. The bases are jun-cc-pV(n+d)Z for H, B to F and Al to Cl, cc-pwCVnZ for the d block, and aug-cc-pwCVnZ less its highest diffuse shell for the heavier p block, with core potentials from Cu on. The d block's outer cores and the heavier p block's d shells are correlated, and other cores are frozen. On 14 small reactions of ours, the local approximation was 0.014 eV (0.6% of their mean size) from canonical CCSD(T) on average, and at most 0.04 eV (3%), and bound every complex a little too weakly.", "charges_and_bond_orders": "Charges, Wiberg's bond orders (both in intrinsic atomic orbitals) and frontier levels are ωB97M-V's in SMD. Atoms are numbered by their lines in that point's own structure, and angles are in degrees.", "free_energies": "A free energy adds to each method's energy the zero-point and thermal terms of a rigid rotor and harmonic oscillator, with Grimme's free-rotor entropy for soft modes, at 1 mol/L. Each state is the lowest arrangement that was found for it, with no symmetry number or entropy of conformers, so values are for one bond. Changes of conformer and of hydrogen bonds, the moves of protons away from an intermediate's centre or within the reactants' and products' complexes, and a metal's uptake of water are all taken to be fast.", "barriers_and_rates": "The barrier is the largest rise in free energy along the path, from the separate reactants, their complex, or any intermediate that is reached before that rise's top. B3LYP-D4, with estimated thermal terms, judges which minima off the path are so reached. But where such a minimum seemed deep enough to raise the barrier, and its way in lay within about 30 kJ/mol of that top, ωB97M-V at 25 °C settles it for all methods. Every method's barrier is along the path that is lowest by ωB97M-V, which needn't be its own lowest. Rates are Eyring's, with no tunnelling or recrossing. The continuum is that of pure water at 25 °C at every temperature, which is a rough stand-in for a hot or concentrated bath, and its own entropy is counted in the energy. Bringing molecules together costs a gas's entropy here, so a barrier from the separate reactants probably grows too fast with temperature, by roughly 15 kJ/mol in 100 K, and these rates give no reliable activation energy."}, "known_errors": "These calculations missed their check against measurements, in every method. On 31 measured rates of molecules in water, ωB97M-V's barriers are 13 kJ/mol (17%) off on average, which is over a hundredfold in rate. It orders 49 of 53 clearly different pairs of molecules' rates rightly, but its differences are about as far off as the measured ones are large. Against 19 etch rates of Si, Ge and their compounds, each taken as one site's barrier, it's 27 kJ/mol (30%) off, and orders only 16 of 21 clear pairs rightly, so it doesn't predict selectivities. Its 22 activation energies are 30 kJ/mol (51%) too low on average. No molecule tested an oxidation, fluoride's attack on Si, or any bond of Si or Ge but Si–O, and nothing tested HfO₂, ZrO₂, a low-k film or any III–V compound but AlN. Water's own path also runs in such a bath, so a barrier above water's doesn't mean that this etchant slows the step. In our own tests, three new searches in place of the one, with an earlier and less thorough way of following them up, moved 102 barriers by 4 kJ/mol (6%) on average, 13 of them by over 10, and by at most 26. Converging and vibrating the structures again in a triple-zeta basis on every atom moved 21 smaller cases' barriers by 1.2 kJ/mol (1.4%) on average, and by at most 4. The forces leave out the grid's response. Adding it, on a finer grid, moved 34 structures' free energies by 0.3 kJ/mol on average (0.4% of a typical barrier), and by at most 3.", "separate_reactants": {"about": "The zero of every level is the cluster alone at 1 mol/L, and the etchant together with its waters at 1 mol/L, each in the continuum.", "cluster": {"centre": "Si3", "centre's_charge": 1.85, "centre's_neighbours": [{"atoms": "Si3–C2", "group": "CH(C), which leaves", "length_ang": 1.842, "bond_order": 0.77, "charge": -0.63}, {"atoms": "Si3–O4", "group": "OH", "length_ang": 1.647, "bond_order": 0.74, "charge": -0.92, "hydrogen_bonds_accepted": 0, "angle_from_the_leaving_atom": 112}, {"atoms": "Si3–O5", "group": "OH", "length_ang": 1.643, "bond_order": 0.76, "charge": -0.91, "hydrogen_bonds_accepted": 0, "angle_from_the_leaving_atom": 107}, {"atoms": "Si3–O6", "group": "OH", "length_ang": 1.647, "bond_order": 0.74, "charge": -0.92, "hydrogen_bonds_accepted": 0, "angle_from_the_leaving_atom": 114}], "highest_filled_eV": -10.302, "lowest_empty_eV": 0.761}, "etchant_with_its_waters": {"molecules": "OH⁻ + 3 H₂O", "highest_filled_eV": -9.85}}, "mechanism": "associative: the centre takes a new group, and the bond breaks afterwards", "lowest_path_found": [{"point": "the reactants' complex", "molecules": "SiC₂H₅O₃⁻ + 4 H₂O", "free_energy_at_25_C_kJ_per_mol": {"ωB97M-V": -7.5, "PBE0-D3(BJ)": -10.2, "r²SCAN-D4": -14.5, "LC-ωPBE-D3(BJ)": -2.8, "CCSD(T)": -7.9, "ωB97M-V in C-PCM": -12.0}, "energy_without_thermal_terms_by_ωB97M-V_kJ_per_mol": -80.4, "centre": "Si3", "centre's_charge": 1.78, "centre's_neighbours": [{"atoms": "Si3–C2", "group": "CH(C), which leaves", "length_ang": 1.869, "bond_order": 0.71, "charge": -0.62}, {"atoms": "Si3–O4", "group": "OH", "length_ang": 1.665, "bond_order": 0.71, "charge": -0.95, "hydrogen_bonds_accepted": 0, "angle_from_the_leaving_atom": 108}, {"atoms": "Si3–O5", "group": "OH", "length_ang": 1.664, "bond_order": 0.71, "charge": -0.95, "hydrogen_bonds_accepted": 0, "angle_from_the_leaving_atom": 108}, {"atoms": "Si3–O6", "group": "O", "length_ang": 1.599, "bond_order": 0.93, "charge": -1.09, "hydrogen_bonds_accepted": 2, "angle_from_the_leaving_atom": 111}]}, {"point": "saddle 1", "what": "Between the two ends of its descents, Si3–O7 forms.", "unstable_mode_per_cm": "191i", "that_mode_mostly_changes": ["Si3–O7"], "free_energy_at_25_C_kJ_per_mol": {"ωB97M-V": 47.7, "PBE0-D3(BJ)": 52.3, "r²SCAN-D4": 44.3, "LC-ωPBE-D3(BJ)": 55.4, "CCSD(T)": 51.0, "ωB97M-V in C-PCM": 43.2}, "energy_without_thermal_terms_by_ωB97M-V_kJ_per_mol": -27.7, "centre": "Si3", "centre's_charge": 1.77, "centre's_neighbours": [{"atoms": "Si3–C2", "group": "CH(C), which leaves", "length_ang": 1.86, "bond_order": 0.76, "charge": -0.59}, {"atoms": "Si3–O4", "group": "OH", "length_ang": 1.668, "bond_order": 0.71, "charge": -0.91, "hydrogen_bonds_accepted": 1, "angle_from_the_leaving_atom": 116}, {"atoms": "Si3–O5", "group": "OH", "length_ang": 1.697, "bond_order": 0.66, "charge": -0.94, "hydrogen_bonds_accepted": 0, "angle_from_the_leaving_atom": 99}, {"atoms": "Si3–O6", "group": "OH", "length_ang": 1.671, "bond_order": 0.72, "charge": -0.92, "hydrogen_bonds_accepted": 0, "angle_from_the_leaving_atom": 122}, {"atoms": "Si3–O7", "group": "OH", "length_ang": 2.318, "bond_order": 0.23, "charge": -0.9, "hydrogen_bonds_accepted": 2, "angle_from_the_leaving_atom": 82}]}, {"point": "intermediate 1", "what": "an adduct", "molecules": "SiC₂H₇O₄⁻ + 3 H₂O", "free_energy_at_25_C_kJ_per_mol": {"ωB97M-V": 27.1, "PBE0-D3(BJ)": 34.1, "r²SCAN-D4": 27.5, "LC-ωPBE-D3(BJ)": 35.2, "CCSD(T)": 26.8, "ωB97M-V in C-PCM": 24.3}, "energy_without_thermal_terms_by_ωB97M-V_kJ_per_mol": -55.8, "centre": "Si3", "centre's_charge": 1.75, "centre's_neighbours": [{"atoms": "Si3–C2", "group": "CH(C), which leaves", "length_ang": 1.889, "bond_order": 0.73, "charge": -0.59}, {"atoms": "Si3–O4", "group": "OH", "length_ang": 1.718, "bond_order": 0.65, "charge": -0.89, "hydrogen_bonds_accepted": 1, "angle_from_the_leaving_atom": 119}, {"atoms": "Si3–O5", "group": "OH", "length_ang": 1.769, "bond_order": 0.57, "charge": -0.97, "hydrogen_bonds_accepted": 0, "angle_from_the_leaving_atom": 97}, {"atoms": "Si3–O6", "group": "OH", "length_ang": 1.714, "bond_order": 0.65, "charge": -0.89, "hydrogen_bonds_accepted": 1, "angle_from_the_leaving_atom": 117}, {"atoms": "Si3–O7", "group": "OH", "length_ang": 1.811, "bond_order": 0.51, "charge": -0.91, "hydrogen_bonds_accepted": 1, "angle_from_the_leaving_atom": 92}]}, {"point": "saddle 2", "what": "Between the two ends of its descents, Si3–C2 breaks and H14 moves from O4 to C2.", "unstable_mode_per_cm": "277i", "that_mode_mostly_changes": ["C2–H14", "C2–Si3"], "free_energy_at_25_C_kJ_per_mol": {"ωB97M-V": 99.2, "PBE0-D3(BJ)": 104.5, "r²SCAN-D4": 99.5, "LC-ωPBE-D3(BJ)": 116.8, "CCSD(T)": 103.5, "ωB97M-V in C-PCM": 89.5}, "energy_without_thermal_terms_by_ωB97M-V_kJ_per_mol": 26.9, "centre": "Si3", "centre's_charge": 1.88, "centre's_neighbours": [{"atoms": "Si3–C2", "group": "CH(C), which leaves", "length_ang": 2.739, "bond_order": 0.19, "charge": -0.67}, {"atoms": "Si3–O4", "group": "OH", "length_ang": 1.666, "bond_order": 0.69, "charge": -0.92, "hydrogen_bonds_accepted": 1, "angle_from_the_leaving_atom": 74}, {"atoms": "Si3–O5", "group": "OH", "length_ang": 1.668, "bond_order": 0.69, "charge": -0.89, "hydrogen_bonds_accepted": 1, "angle_from_the_leaving_atom": 78}, {"atoms": "Si3–O6", "group": "OH", "length_ang": 1.651, "bond_order": 0.73, "charge": -0.95, "hydrogen_bonds_accepted": 0, "angle_from_the_leaving_atom": 178}, {"atoms": "Si3–O10", "group": "OH", "length_ang": 1.653, "bond_order": 0.73, "charge": -0.92, "hydrogen_bonds_accepted": 0, "angle_from_the_leaving_atom": 82}], "other_changing_bonds": [{"atoms": "C2–H14", "length_ang": 1.932, "bond_order": 0.11}]}, {"point": "the products' complex", "molecules": "SiH₃O₄⁻ + C₂H₄ + 3 H₂O", "free_energy_at_25_C_kJ_per_mol": {"ωB97M-V": -99.7, "PBE0-D3(BJ)": -93.4, "r²SCAN-D4": -103.4, "LC-ωPBE-D3(BJ)": -92.8, "CCSD(T)": -100.9, "ωB97M-V in C-PCM": -95.2}, "energy_without_thermal_terms_by_ωB97M-V_kJ_per_mol": -166.0, "centre": "Si3", "centre's_charge": 1.87, "centre's_neighbours": [{"atoms": "Si3–C2", "group": "CH₂(C), which leaves", "length_ang": 3.948, "bond_order": 0, "charge": -0.34}, {"atoms": "Si3–O4", "group": "OH", "length_ang": 1.656, "bond_order": 0.72, "charge": -0.96, "hydrogen_bonds_accepted": 0}, {"atoms": "Si3–O5", "group": "O", "length_ang": 1.587, "bond_order": 0.96, "charge": -1.09, "hydrogen_bonds_accepted": 2}, {"atoms": "Si3–O6", "group": "OH", "length_ang": 1.665, "bond_order": 0.69, "charge": -0.93, "hydrogen_bonds_accepted": 0}, {"atoms": "Si3–O7", "group": "OH", "length_ang": 1.662, "bond_order": 0.7, "charge": -0.93, "hydrogen_bonds_accepted": 0}]}], "barrier": {"at_25_C_kJ_per_mol": {"ωB97M-V": 106.7, "PBE0-D3(BJ)": 114.7, "r²SCAN-D4": 114.0, "LC-ωPBE-D3(BJ)": 119.6, "CCSD(T)": 111.4, "ωB97M-V in C-PCM": 101.5}, "range_over_the_methods_kJ_per_mol": 18.1, "that_range_as_percent_of_ωB97M-V's_barrier": 17, "by_ωB97M-V_it_runs": "from the reactants' complex to saddle 2", "its_parts_by_ωB97M-V_kJ_per_mol": {"energy_in_a_vacuum": 65.0, "the_continuum": 42.4, "zero_point_energy": -3.1, "thermal_enthalpy": -1.8, "minus_T_times_entropy": 4.2}, "the_same_rise_by_the_structures'_B3LYP-D4_kJ_per_mol": 141.3}, "rates": [{"celsius": 25, "barrier_by_ωB97M-V_kJ_per_mol": 106.7, "log10_of_the_rate_per_second_with_1_mol_per_L_of_etchant": {"ωB97M-V": -5.9, "PBE0-D3(BJ)": -7.3, "r²SCAN-D4": -7.2, "LC-ωPBE-D3(BJ)": -8.2, "CCSD(T)": -6.7, "ωB97M-V in C-PCM": -5.0}, "log10_of_the_dilute_rate_constant_from_the_separate_reactants_by_ωB97M-V_L_per_mol_s": -4.6}, {"celsius": 80, "barrier_by_ωB97M-V_kJ_per_mol": 110.2, "log10_of_the_rate_per_second_with_1_mol_per_L_of_etchant": {"ωB97M-V": -3.4, "PBE0-D3(BJ)": -4.2, "r²SCAN-D4": -4.1, "LC-ωPBE-D3(BJ)": -6.0, "CCSD(T)": -4.1, "ωB97M-V in C-PCM": -2.2}}], "net_reaction": {"about": "That bond's reaction with the neutral reagent, between separate molecules in the continuum with no explicit water, each at 1 mol/L but for water, which is pure. Against eight measured equilibria, ωB97M-V's net reactions are 28 kJ/mol (109%) too favourable for the four in which HF replaces a borate's OH, and 6 (47%) off on average for the rest.", "smiles": "C=C[Si](O)(O)O + O >> C=C + O[Si](O)(O)O", "free_energy_at_25_C_kJ_per_mol": {"ωB97M-V": -103.3, "PBE0-D3(BJ)": -96.8, "r²SCAN-D4": -105.8, "LC-ωPBE-D3(BJ)": -98.9, "CCSD(T)": -103.4, "ωB97M-V in C-PCM": -109.3}, "energy_without_thermal_terms_by_ωB97M-V_kJ_per_mol": -91.2}, "other_saddles_or_held_points": {"about": "These are the structures' own B3LYP-D4 energies, with no thermal terms, above the reactants' complex. None is on the paths above.", "list": [{"between": ["the products' complex", "an intermediate with the bond broken and nothing in its place"], "is_a_saddle": true, "energy_kJ_per_mol": 90.9, "changing_bonds_ang": ["Si–O 3.34"]}, {"between": ["the reactants' complex", "an intermediate with the bond broken and nothing in its place"], "is_a_saddle": true, "energy_kJ_per_mol": 172.8, "changing_bonds_ang": ["C–Si 2.02", "C–H 1.32", "O–H 1.51", "O–H 1.03", "O–H 1.34"]}]}, "starts_in_the_search": 7311, "doubts": ["Some of these results are doubtful; see the notes after them."], "series": ["Si(OH)₃ bound to an organic group, in which what changes is the group that leaves", "Si(OH)₃–CH=CH₂ with each etchant"], "structures_ang": {"the separate cluster": ["C 1.510 -1.035 0.882", "C 0.306 -0.459 1.038", "Si -0.606 0.404 -0.309", "O 0.299 0.530 -1.681", "O -1.063 1.862 0.295", "O -1.996 -0.348 -0.770", "H 2.040 -1.017 -0.077", "H 2.020 -1.548 1.705", "H -0.171 -0.513 2.027", "H 1.204 0.868 -1.618", "H -1.611 2.448 -0.250", "H -1.934 -1.192 -1.243"], "the reactants' complex": ["C 0.435 0.981 1.804", "C -0.308 -0.126 1.638", "Si -0.652 -0.934 -0.011", "O -2.301 -1.073 -0.190", "O -0.211 -2.536 0.087", "O 0.063 -0.141 -1.202", "O -0.918 2.221 -1.658", "O 2.561 -2.712 0.044", "O 2.658 -0.275 -1.179", "O -3.357 1.447 -0.704", "H 0.899 1.491 0.951", "H 0.615 1.430 2.788", "H -0.741 -0.582 2.541", "H -2.761 -0.215 -0.347", "H 0.764 -2.686 0.109", "H -0.464 2.841 -1.068", "H -0.487 1.316 -1.477", "H 2.930 -2.645 0.938", "H 2.709 -1.819 -0.364", "H 1.645 -0.172 -1.191", "H 2.978 0.428 -0.596", "H -3.550 1.921 0.120", "H -2.506 1.840 -1.033"], "saddle 1": ["C -3.514 -0.152 -0.342", "C -2.271 -0.563 -0.046", "Si -0.931 0.540 0.622", "O 0.218 -0.208 1.571", "O -1.809 1.347 1.830", "O -0.431 1.910 -0.193", "O 0.283 -0.418 -1.106", "O 1.239 -2.420 0.170", "O 2.766 1.104 1.283", "O 2.660 0.599 -1.468", "H -4.267 -0.828 -0.763", "H -3.835 0.885 -0.184", "H -2.018 -1.613 -0.240", "H 0.645 -1.009 1.193", "H -1.373 2.123 2.210", "H 0.123 1.650 -0.946", "H -0.274 -0.596 -1.877", "H 0.883 -1.711 -0.472", "H 2.203 -2.376 0.090", "H 2.823 0.949 0.312", "H 1.894 0.724 1.514", "H 3.248 -0.115 -1.755", "H 1.738 0.178 -1.403"], "intermediate 1": ["C -0.704 0.266 -3.574", "C -0.544 -0.499 -2.481", "Si -0.012 0.088 -0.766", "O -1.042 1.154 0.102", "O 0.884 1.516 -1.304", "O 1.442 -0.568 -0.140", "O -0.868 -1.285 0.047", "O -0.560 -1.782 2.651", "O -0.518 1.006 2.839", "O 2.231 0.944 2.097", "H -1.062 -0.142 -4.528", "H -0.491 1.341 -3.562", "H -0.793 -1.565 -2.590", "H -0.851 2.077 -0.121", "H 1.640 1.297 -1.864", "H 1.314 -1.444 0.253", "H -1.826 -1.261 -0.085", "H -0.647 -1.632 1.664", "H 0.331 -2.145 2.772", "H -0.771 1.123 1.893", "H -0.545 0.029 2.948", "H 1.330 1.055 2.470", "H 2.061 0.427 1.278"], "saddle 2": ["C 2.383 0.819 1.825", "C 1.151 0.692 2.367", "Si -1.081 0.295 0.831", "O -0.350 -1.193 0.996", "O -0.221 1.398 -0.078", "O -2.399 -0.003 -0.118", "O -1.677 -1.055 -2.570", "O -0.106 1.232 -2.821", "O 0.038 -2.774 -1.200", "O -1.839 0.903 2.168", "H 2.600 0.477 0.797", "H 3.265 1.255 2.332", "H 1.118 1.084 3.408", "H 0.411 -0.914 1.589", "H 0.610 1.611 0.390", "H -2.218 -0.390 -1.008", "H -1.053 -1.722 -2.198", "H -0.077 1.336 -1.839", "H 0.811 1.057 -3.082", "H -0.026 -2.228 -0.376", "H 0.960 -2.691 -1.485", "H -1.196 1.097 2.867", "H -1.104 -0.287 -2.796"], "the products' complex": ["C 1.265 0.785 2.081", "C 0.985 -0.519 2.179", "Si -1.802 0.054 -0.559", "O -1.770 -1.599 -0.645", "O -0.587 0.732 -1.322", "O -1.933 0.520 1.034", "O -3.316 0.495 -1.085", "O 1.767 -0.349 -1.459", "O 0.141 3.193 -0.730", "O 0.700 -2.781 -0.942", "H 1.559 1.237 1.128", "H 1.211 1.452 2.947", "H 1.041 -1.184 1.311", "H -0.891 -2.036 -0.763", "H 0.857 0.100 -1.386", "H -1.096 0.496 1.527", "H 0.689 -0.973 3.130", "H -3.527 0.285 -2.006", "H 2.276 -0.017 -0.704", "H -0.152 2.253 -0.939", "H 0.628 3.116 0.103", "H 0.757 -3.317 -1.747", "H 1.197 -1.945 -1.150"]}, "notes_on_the_results": {"doubts": ["The structures' own method gives a barrier 35 kJ/mol higher, so ωB97M-V's own saddle may lie elsewhere."]}, "run_times": ["search by a learned potential (OrbMol-v2) plus a model of solvation, 3 runs (11 to 23 atoms): 78 to 1,087 s each on 16 vCPUs (AMD EPYC).", "convergence of saddles, with the descents to their ends, by B3LYP-D4 in C-PCM water, in PySCF, 4 runs (23 atoms): 419 to 660 s each on 8 vCPUs (AMD EPYC, Intel Xeon).", "relaxation of the lowest candidates by B3LYP-D4 in C-PCM water, in PySCF, 3 runs (23 atoms): 238 to 317 s each on 8 vCPUs (AMD EPYC, Intel Xeon).", "vibrations by B3LYP-D4 in C-PCM water, in PySCF, 5 runs (23 atoms): 397 to 494 s each on 16 vCPUs (AMD EPYC, Intel Xeon).", "def2-TZVPD single points in PySCF, in four functionals in SMD water, and in ωB97M-V also in C-PCM and a vacuum, 11 runs (3 to 23 atoms): 18 to 709 s each on 4 vCPUs (AMD EPYC, Intel Xeon).", "relaxation of the lowest candidates by B3LYP-D4 in C-PCM water, in PySCF, 5 runs (3 to 12 atoms): 12 to 109 s each on 4 vCPUs (AMD EPYC).", "vibrations by B3LYP-D4 in C-PCM water, in PySCF, 5 runs (3 to 12 atoms): 7 to 197 s each on 4 vCPUs (AMD EPYC).", "search by a learned potential (OrbMol-v2) plus a model of solvation, 3 runs (3 to 9 atoms): 10 to 208 s each on 4 vCPUs (AMD EPYC)."]}